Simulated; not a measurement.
{"formula": "Cu6SnWSe8", "space_group": "F-43m", "property": "point defect", "of": {"defect": "Al on Sn's site"}, "method": {"name": "r²SCAN supercell at one k-point, searched from several starting structures in PBEsol, corrected for its size, and set against HSE06's band edges", "program": "VASP 6.6.1, with our DFT code for the band edges and the permittivity, and pydefect 0.10.1 for the correction", "known_error": "Twenty-four acceptors' levels were 0.26 eV from measured ones on average, and mostly too deep; formation energies were 0.5 eV off for Schottky and Frenkel pairs, nearly all in halides, and a like calculation of neutral oxygen vacancies was 0.8 eV off."}, "notes": ["Charges from +1 to −1 were calculated, in a supercell of 64 atoms whose images lie 11.3 Å apart. There, at one mean-value k-point, away from Γ, VASP relaxed eight defect structures with PBEsol, and then, with r²SCAN, the best at each charge that the defect held. A relaxation stops, often at its first step in the second functional, once it is predicted to gain under 4 meV more in the first or 8 meV in the second, and that gain is counted. One that runs out of steps may have up to 50 meV left. The size correction (after Kumagai and Oba) uses a static permittivity of 9.5, from our DFT code's perturbation theory with r²SCAN. That functional gives this crystal a direct gap of only 0.38 eV, so the permittivity is a rough one, from a coarse k-mesh that avoids the points of high symmetry.", "Only the nearest neighbours are listed, so longer bonds may be left out.", "The remaining notes are on the crystal's structure and ground state.", "r²SCAN puts Cu's and Ag's filled d levels too high, so such a compound's gap is typically 0.6 to 1.1 eV too narrow, and can close."], "caution": "The crystal's structure or ground state is in some doubt; see the notes after the results.", "values": {"host_band_gap_eV": 1.05, "stable_charges": [0, -1], "transition_levels": [{"charges": "0/-1", "above_valence_band_eV": 0.14, "below_conduction_band_eV": 0.91, "kind": "shallow acceptor"}], "formation_energy_with_fermi_level_at_valence_band_top_eV": {"0": 0.27, "-1": 0.41}, "formation_energy_with_fermi_level_in_mid_gap_eV": -0.12, "growth_for_these_energies": {"favours_the_defect": "most", "chemical_potentials_from_elements_at_0_K_eV": {"Al": -2.06, "Sn": -1.25}, "in_equilibrium_with": ["solid Cu₂WSe₄ from the Materials Project", "solid Cu₃Se₂ from the Materials Project", "solid CuAlSe₂ from the Materials Project"]}}, "structure": {"cell": {"a": 11.293}, "sites": [["Cu", "24f", 0.2468, 0, 0], ["Sn", "4c", 0.25, 0.25, 0.25], ["W", "4a", 0, 0, 0], ["Se", "16e", 0.3816, 0.3816, 0.3816], ["Se", "16e", 0.8775, 0.8775, 0.8775]], "relaxed_in": "r²SCAN", "starting_structure": "a calculated one from the Open Quantum Materials Database"}, "ground_state": {"method": "r²SCAN", "program": "our DFT code", "energy_above_hull_meV_per_atom": 0, "magnetic_order": "none"}, "notes_on_the_results": {"notes": ["Aligned by the mean electrostatic potential, HSE06's valence-band top lies 0.54 eV below r²SCAN's, and its conduction-band bottom 0.13 eV above r²SCAN's, whose gap is 0.39 eV with the supercell's settings. These values leave out spin–orbit coupling, which narrows the ground state's gap by 0.03 eV. Unless it is said below, a deep level stays put while those edges move, so its depth changes by that edge's shift.", "The level (0/−1) is shallow: no deeper state of its hole was found by a search that began in PBEsol, and a hydrogen-like model with a calculated band mass of 0.94 free-electron masses binds it by roughly 0.14 eV.", "At a charge of −1, it has 4 Se at 2.41 Å, where Sn had 4 Se at 2.57 Å.", "With the Fermi level less than 0.64 eV below the conduction-band bottom its energy is below zero, so it would form until it had pushed the Fermi level back.", "The remaining notes are on the crystal's structure and ground state.", "The ground state's band edges weren't searched for again with spin–orbit coupling, so its gap with that may be too wide."]}, "run_times": {"this_property": ["Our DFT code, r²SCAN single point (16 atoms, 3×3×3 k-mesh): 7 s on 4 vCPUs (AMD EPYC).", "Our DFT code, HSE06 single point (16 atoms, 4×4×4 k-mesh): 77 s on 16 vCPUs (AMD EPYC).", "Our DFT code, r²SCAN single point with band energies (16 atoms, 4×4×4 k-mesh, bands at 4 k-points): 15 s on 4 vCPUs (AMD EPYC).", "Our DFT code, r²SCAN DFPT permittivity and Born charges with their ground state (16 atoms, 3×3×3 k-mesh): 2.1 min on 16 vCPUs (AMD EPYC).", "Our DFT code, r²SCAN DFPT Γ-point phonons with their ground state (16 atoms, 3×3×3 k-mesh): 19 min on 16 vCPUs (AMD EPYC).", "pydefect, finite-size charge corrections, 7 runs: 2 to 3 s each on 4 vCPUs (AMD EPYC), summing to 18 s.", "Its runs, timed or not, include those on the perfect crystal, and any on an element, but not those behind its hull of competing phases."]}}